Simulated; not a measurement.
{"formula": "Ca2RuZnN", "space_group": "P4/mmm", "property": "Bader charges", "method": {"name": "r²SCAN, with Bader's analysis of the density", "program": "our DFT code", "known_error": "In our tests on over 100 crystals, our DFT code's and VASP's mean charges of an element differed by 0.01 e in the median, and by about 0.3 e at most, in perchlorates, where our DFT code's match a calculation with all the electrons."}, "notes": ["A Bader charge is not an oxidation state: in a salt it's usually smaller, and in an alloy it also counts how the atoms share the space.", "Our own script averages the atoms' charges, and gives any maximum of the density on a bond between two like atoms of a non-metal or metalloid to those atoms.", "Electrons between the atoms, as in an electride, count as an atom's unless the density has a maximum there."], "structure": {"cell": {"a": 4.968, "c": 3.796}, "sites": [["Ca", "2e", 0, 0.5, 0.5], ["Ru", "1a", 0, 0, 0], ["Zn", "1c", 0.5, 0.5, 0], ["N", "1b", 0, 0, 0.5]], "relaxed_in": "r²SCAN", "starting_structure": "a calculated one from the Alexandria database"}, "values": {"mean_charges_e": {"Ca": 1.36, "Ru": -0.36, "Zn": -0.89, "N": -1.46}, "mean_basin_volumes_Å3": {"Ca": 13.5, "Ru": 25.5, "Zn": 28.6, "N": 12.6}}, "ground_state": {"method": "r²SCAN", "program": "our DFT code", "energy_above_hull_meV_per_atom": 86, "magnetic_order": "none"}, "run_times": {"this_property": ["Our DFT code, r²SCAN single point with Bader charges (5 atoms, 882 k-points): 13 s on 4 vCPUs (AMD EPYC)."]}}